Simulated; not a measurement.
{"formula": "K2Pt(OH)6", "space_group": "P-3", "property": "one free layer's structure and bands, and the energy to peel it off the crystal", "method": {"name": "r²SCAN+rVV10, with HSE06 for the gap that is marked so", "program": "dft", "known_error": "In our tests its exfoliation energies lay within the wide scatter of measurements for three crystals and 35% under the one measurement for a fourth, the gaps of 11 monolayers were on average a fifth narrower than tunnelling spectra give on a substrate (which itself narrows them), and the ionisation energies of three dichalcogenides were within 0.15 eV of the usual values on a substrate, so that with the narrow gaps their affinities came out 0.4 to 0.6 eV too large, while wide-gap BN's ionisation energy was 1.5 eV too small. Those tests were all without HSE06."}, "notes": ["The layers touch through hydrogen atoms and may be held by hydrogen bonds, which hold none of the crystals in our tests.", "The layer's other figures leave out spin–orbit coupling.", "The shortest contact between the crystal's layers is H–H.", "The layer was relaxed with about 14 Å of vacuum between its images, keeping its symmetry, and wasn't tested for distortions or unstable vibrations. Its cell is converged to about 0.3% by its stress, with any steps made between relaxations in fixed cells.", "The space group and the ground state are the bulk crystal's, as are the sizes of the errors in the later notes, though their warnings about the method hold for the layer too.", "The remaining notes are on the crystal's structure and ground state.", "In our tests on compounds of Rh, Ir, Pd, Pt or Au with oxygen or a halogen, the gap in r²SCAN+rVV10 was typically 30 to 50% narrower than HSE06's, which may itself be too wide."], "caution": "Some of these results are doubtful; see the notes after them.", "structure": {"free_layer": {"layer_group_in_its_standard_setting": "p-3", "cell": {"a": 6.238, "b": 6.238, "gamma": 120.0}, "columns": ["element", "x", "y", "height_Å"], "atoms": [["K", 0.6667, 0.3333, -0.508], ["K", 0.3333, 0.6667, 0.508], ["Pt", 0.0, 0.0, 0.0], ["O", 0.0482, 0.7689, -1.205], ["O", 0.2311, 0.2793, -1.205], ["O", 0.7207, 0.9518, -1.205], ["O", 0.2793, 0.0482, 1.205], ["O", 0.7689, 0.7207, 1.205], ["O", 0.9518, 0.2311, 1.205], ["H", 0.1219, 0.2817, -1.881], ["H", 0.1598, 0.8781, -1.881], ["H", 0.7183, 0.8402, -1.881], ["H", 0.2817, 0.1598, 1.881], ["H", 0.8402, 0.1219, 1.881], ["H", 0.8781, 0.7183, 1.881]], "relaxed_in": "r²SCAN+rVV10"}, "bulk_crystal": {"cell": {"a": 6.273, "c": 4.528}, "sites": [["K", "2d", "1/3", "2/3", 0.1481], ["Pt", "1a", 0, 0, 0], ["O", "6g", 0.0762, 0.2976, 0.7497], ["H", "6g", 0.1124, 0.8134, 0.5966]], "relaxed_in": "r²SCAN+rVV10", "starting_structure": "a calculated one, made by putting other elements into a structure from the Materials Project or the Crystallography Open Database and relaxing it with the learned potential PET-OMat"}}, "values": {"exfoliation_energy_meV_per_Å2": 30.3, "exfoliation_energy_meV_per_atom": 69, "exfoliation_energy_from_a_better_stacking_meV_per_Å2": 36.3, "layer_band_gap_eV": 3.66, "layer_gap_is_direct": true, "layer_valence_top_at": "M", "layer_conduction_bottom_at": "M", "layer_band_gap_hse06_eV": 5.04, "layer_band_gap_with_spin_orbit_eV": 3.44, "layer_ionisation_energy_eV": 5.07, "layer_electron_affinity_eV": 1.41, "layer_magnetic_order": "none", "layer_thickness_between_outermost_nuclei_Å": 3.76, "layer_strain_when_freed_percent": -0.6, "layer_spacing_in_the_crystal_Å": 4.53, "shortest_contact_between_layers_Å": 1.86}, "ground_state": {"method": "r²SCAN+rVV10", "program": "dft", "energy_above_hull_meV_per_atom": 18, "magnetic_order": "none"}, "notes_on_the_results": {"notes": ["By an estimate from runs of rigid layers, whose atoms were then relaxed, the crystal would gain 5.9 meV/Å² by sliding its layers to another stacking.", "Where the edges lie is less sure than the gap, since other valleys may come close.", "In HSE06, by the DFT code, at the same positions and without spin–orbit coupling, the layer's gap is 5.04 eV, direct or nearly so. The crystal's gap in HSE06 is 4.54 eV.", "In the DFT code's r²SCAN+rVV10, the layer's gap is 3.44 eV with spin–orbit coupling and 3.66 eV without.", "The remaining notes are on the crystal's structure and ground state.", "The crystal lies 18 meV per atom above another structure of this formula, one from OQMD in space group R-3."]}, "run_times": {"this_property": ["r²SCAN+rVV10 single point, 7 runs (15 atoms): from 5 s (96 k-points) to 9 s (16 k-points, cell with vacuum) on 4 vCPUs (AMD EPYC), summing to 49 s.", "r²SCAN+rVV10 single point, 7 runs (15 atoms, 96 k-points): 5 to 10 s each on 16 vCPUs (AMD EPYC), summing to 45 s.", "r²SCAN+rVV10 relaxation in a fixed cell, 6 runs (15 atoms): from 7 s (16 k-points, cell with vacuum, 4 steps) to 12 s (96 k-points, 8 steps) on 16 vCPUs (AMD EPYC), summing to 58 s.", "r²SCAN+rVV10 single point with band energies, 2 runs (15 atoms, 16 k-points, bands at 20 k-points, cell with vacuum): 6 to 7 s each on 16 vCPUs (AMD EPYC).", "r²SCAN+rVV10 single point with band energies, 2 runs (15 atoms, 16 k-points, bands at 7 k-points, cell with vacuum): 6 s each on 4 vCPUs (AMD EPYC).", "HSE06 single point with band energies, 2 runs (15 atoms): 10 s (36 k-points, bands at 3 k-points) and 11 s (9 k-points, bands at 1 k-point, cell with vacuum) on 16 vCPUs (AMD EPYC).", "r²SCAN+rVV10+SOC single point with band energies, 2 runs (15 atoms, 12 k-points, cell with vacuum): 9 s (with a search for the band edges over many further k-points) and 11 s (bands at 8 k-points) on 16 vCPUs.", "Together these used 46 vCPU-minutes."]}}